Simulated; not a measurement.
{"formula": "WP4O12", "space_group": "C2/c", "property": "magnetic ordering temperature, exchange couplings and magnons", "method": {"name": "r²SCAN+U (U = 3 eV on W) fit to collinear orders' energies, with a classical Monte Carlo", "program": "The DFT code and UppASD 6.0.2", "known_error": "On oxides and fluorides with a U it was mostly too low, and came within a quarter of the measured ordering temperature for 7 of 9 in our first test but only 1 of 11 in a second, where it gave 0.1 to 2 times the measured one, and it was far too high for a ferromagnetic iodide."}, "notes": ["These values belong to the calculated collinear order, which may well not be the real one, and another order would have others.", "The couplings are from the energies of collinear orders, with the relaxed crystal held. 15 runs were made, in cells of up to 68 atoms. The k-meshes have 12 to 27 points.", "The model leaves out anisotropy, which can hold a collinear order against a small gain.", "The Curie–Weiss temperature is much rougher than an ordering temperature, and can have the wrong sign where couplings compete.", "A coupling's neighbours are the number of such pairs that an atom of its first site has, on average.", "With the same couplings, quantum spins S would have mean-field and Curie–Weiss temperatures (S + 1)/S times as large as these classical ones.", "With a U the couplings and magnons may still be too strong. Classical spins order too low, which can hide that in the temperature.", "The values leave out spin–orbit coupling.", "The remaining notes are on the crystal's structure and ground state.", "The gap in r²SCAN+U may be too narrow, but a U on Mo or W can also open a gap in a crystal that is really a metal.", "The magnetic orders were compared without spin–orbit coupling, which is strong on W, and can change which is lowest.", "r²SCAN+U can choose the wrong magnetic order, or give one to a crystal that really has none."], "caution": "Some of these results are doubtful; see the notes after them.", "values": {"neel_temperature_K": null, "mean_field_temperature_K": null, "curie_weiss_temperature_K": -7.2, "model_keeps_the_order": false, "magnon_bandwidth_meV": null, "mean_spins_with_what_they_induce_μB": {"W": 2.0}, "chief_couplings": [{"pair": "W–W", "distance_Å": 5.34, "neighbours": 2, "spins": "opposed", "J_meV": -0.99}, {"pair": "W–W", "distance_Å": 6.78, "neighbours": 2, "spins": "opposed", "J_meV": 0.02}, {"pair": "W–W", "distance_Å": 6.95, "neighbours": 2, "spins": "opposed", "J_meV": 0.05}, {"pair": "W–W", "distance_Å": 7.36, "neighbours": 2, "spins": "parallel", "J_meV": -0.01}]}, "structure": {"cell": {"a": 14.895, "b": 7.362, "c": 9.437, "beta": 116.02}, "sites": [["W", "4e", 0, 0.1697, 0.25], ["P", "8f", 0.1253, 0.1505, 0.6582], ["P", "8f", 0.1651, 0.4573, 0.2103], ["O", "8f", 0.0483, 0.1739, 0.4927], ["O", "8f", 0.0976, 0.0274, 0.7608], ["O", "8f", 0.1007, 0.3539, 0.2705], ["O", "8f", 0.1523, 0.3354, 0.7497], ["O", "8f", 0.1563, 0.4263, 0.0526], ["O", "8f", 0.2234, 0.0793, 0.6525]], "relaxed_in": "r²SCAN+U (U = 3 eV on W)", "starting_structure": "a calculated one from the Alexandria database"}, "ground_state": {"method": "r²SCAN+U", "program": "dft", "energy_above_hull_meV_per_atom": 10, "magnetic_order": "antiferromagnetic"}, "notes_on_the_results": {"notes": ["They are fitted to E = −Σ J e·e over pairs of unit vectors, so a positive J favours parallel spins. There are 6 couplings, out to 9.2 Å, which take in those of longer bonds. Of the couplings, 2 are too small to tell from none, and taken as none. The fit misses the energies by 0.01 meV per spin, where those energies span 2.1 meV per spin. One of the orders lies 0.10 meV per spin below the calculated order.", "All of one atom's couplings add up to: W +1.84 meV. In such a sum each counts as positive where it favours this order. In the model, parallel spins lie 1.9 meV per spin above this order, with the structure held.", "Cooled in UppASD, the model ends in a spiral or canted state, 0.11 meV per spin below this order. That gain is 10.4% of the cooled state's energy. In that state the W–W pairs at 6.78 Å that are opposed in this order have a mean cosine of +0.48, and the W–W pairs at 6.95 Å that are opposed in this order have a mean cosine of +0.52.", "In a classical Monte Carlo (UppASD) the cooled state orders at 1.7 K, against 8.0 K in mean field. Since that state isn't the collinear order that was calculated, neither of its temperatures is given as a value."]}, "run_times": {"this_property": ["r²SCAN+U single point, 15 runs (spin-polarised): from 13 s (34 atoms, 3×3×3 k-mesh) to 34 s (68 atoms, 15 k-points) on 16 vCPUs (AMD EPYC), summing to 6.7 min.", "UppASD, classical Heisenberg Monte Carlo temperature scan with the model's ground state (2 spins and 8 couplings per cell, supercells of some thousands of spins): 21 s on 16 vCPUs (AMD EPYC).", "Together these used 1.9 vCPU-hours."]}}